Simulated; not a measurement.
{"formula": "LaCuAl", "space_group": "P-62m", "property": "relaxed structure and formation energy", "method": {"name": "r²SCAN", "program": "dft", "known_error": "On alloys and other crystals with few anions or none in our tests, it missed measured formation enthalpies by 0.05 eV per atom and volumes by 1.5% on average. Its competing phases and elements may have used one too. Put on one zero, their energies agreed within 0.13 meV per atom in nine of ten, but about one magnetic run in fifty ended in another state."}, "notes": ["A learned potential took the relaxation's first steps, and DFT finished it. No distortion of lower symmetry was looked for, except any that an order of spins or orbitals brings, so the crystal may be unstable against one.", "The hull is built from a list of measured and predicted phases of these elements, in the same method. Most of those were relaxed by a learned potential and then loosely by DFT, which in a few left the potential's cell as it was.", "In our tests the cohesive energies of 22 transition metals missed by 0.4 eV per atom on average, and a compound carries its elements' errors in proportion.", "The states at the Fermi level are averaged over about 0.1 eV.", "A label such as Cu1 counts that element's sites, in the structure's order.", "The formation energy is relative to double hcp La, fcc Cu and fcc Al."], "values": {"formation_energy_eV_per_atom": -0.387, "energy_above_hull_meV_per_atom": 0, "cohesive_energy_eV_per_atom": 4.19, "band_gap_eV": 0.0, "states_at_fermi_level_per_eV_per_atom": 0.51, "unenhanced_sommerfeld_coefficient_mJ_per_K2_per_mol_of_atoms": 1.19, "density_g_per_cm3": 5.94, "volume_Å3_per_atom": 21.37, "magnetic_order": "none", "dimensions_of_bonding": 3, "is_polar": false, "nearest_neighbours_Å": {"Cu–Al": 2.64, "La–Cu": 3.02}, "neighbours": {"La": "5 Cu (4 at 3.02 and 1 at 3.08 Å), 6 Al (2 at 3.32 and 4 at 3.39 Å) and 4 La at 3.77 Å", "Cu1": "6 Al at 2.64 Å and 3 La at 3.08 Å", "Cu2": "3 Al at 2.92 Å and 6 La at 3.02 Å", "Al": "4 Cu (2 at 2.64 and 2 at 2.92 Å), 2 Al at 2.81 Å and 6 La (2 at 3.32 and 4 at 3.39 Å)"}, "lowest_mixture_of_other_formulas": [{"formula": "LaAl", "space_group": "Cmcm", "share_of_atoms": 0.364, "formation_energy_eV_per_atom": -0.466, "structure_is_from": "the Materials Project"}, {"formula": "La2Cu5Al5", "space_group": "Pmmm", "share_of_atoms": 0.364, "formation_energy_eV_per_atom": -0.451, "structure_is_from": "Alexandria"}, {"formula": "LaCu2", "space_group": "P6/mmm", "share_of_atoms": 0.273, "formation_energy_eV_per_atom": -0.195, "structure_is_from": "the Materials Project"}], "energy_above_that_mixture_meV_per_atom": 0}, "structure": {"cell": {"a": 7.291, "c": 4.178}, "sites": [["La", "3f", 0.423, 0, 0], ["Cu", "1a", 0, 0, 0], ["Cu", "2d", "1/3", "2/3", 0.5], ["Al", "3g", 0.7777, 0, 0.5]], "relaxed_in": "r²SCAN", "before_relaxation": {"source": "a calculated one from the Alexandria database", "space_group": "P-62m", "cell": {"a": 7.227, "c": 4.256}, "sites": [["La", "3f", 0.4225, 0, 0], ["Cu", "1a", 0, 0, 0], ["Cu", "2d", "1/3", "2/3", 0.5], ["Al", "3g", 0.7728, 0, 0.5]]}}, "notes_on_the_results": {"notes": ["Another structure of this formula, one built by analogy with a form of LaAuAl, in space group Pnma, lies 1 meV per atom above the crystal, which counts as a tie, and its volume is about 2% smaller.", "The relaxed crystal is itself among the listed phases, one built by analogy with a form of PrCuAl.", "No lower state came from starting with parallel or opposed spins."]}, "run_times": {"relaxation_and_ground_state": ["The learned potential PET-MAD, first guess at the structure, which DFT may not use (9 atoms): 10 s on 4 vCPUs (Intel Xeon).", "r²SCAN single point, 11 runs: from 11 s (9 atoms, 324 k-points, light settings) to 51 s (18 atoms, 5×5×5 k-mesh, spin-polarised, light settings) on 4 vCPUs (AMD EPYC), summing to 4.5 min.", "r²SCAN single point, 3 runs (18 atoms, spin-polarised, light settings): from 37 s (180 k-points) to 52 s (162 k-points) on 16 vCPUs (AMD EPYC), summing to 2.1 min.", "r²SCAN relaxation (9 atoms, 225 k-points, 6 steps): 25 s on 4 vCPUs (AMD EPYC).", "r²SCAN single point with band energies (9 atoms, 360 k-points, bands at 120 k-points): 16 s on 16 vCPUs (AMD EPYC).", "Together these used 59 vCPU-minutes."]}}